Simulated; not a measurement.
{"formula": "BaIn3Bi", "space_group": "I4mm", "property": "relaxed structure and formation energy", "method": {"name": "r²SCAN+rVV10", "program": "dft"}, "notes": ["A learned potential took the relaxation's first steps, and DFT finished it. No distortion of lower symmetry was looked for, except any that an order of spins or orbitals brings, so the crystal may be unstable against one.", "The values with spin–orbit coupling rest on a further run, with no atom moved. All the others leave it out.", "The hull is built from a list of measured and predicted phases of these elements, in the same method. Most of those were relaxed by a learned potential and then loosely by DFT, which in a few left the potential's cell as it was.", "Without spin–orbit coupling, which lowers free atoms of Tl, Pb, Bi and Po, the cohesive energy is too high.", "The states at the Fermi level are averaged over about 0.1 eV.", "A label such as In1 counts that element's sites, in the structure's order.", "The formation energy is relative to bcc Ba, fcc In and rhombohedral Bi.", "Our list of phases has no other structure of this formula, so none was compared."], "caution": "Some of these results are doubtful; see the notes after them.", "values": {"formation_energy_eV_per_atom": -0.429, "energy_above_hull_meV_per_atom": 98, "cohesive_energy_eV_per_atom": 2.97, "band_gap_eV": 0.0, "states_at_fermi_level_per_eV_per_atom": 0.37, "unenhanced_sommerfeld_coefficient_mJ_per_K2_per_mol_of_atoms": 0.87, "density_g_per_cm3": 7.09, "volume_Å3_per_atom": 32.37, "magnetic_order": "none", "formation_energy_with_spin_orbit_eV_per_atom": -0.426, "band_gap_with_spin_orbit_eV": 0.0, "states_at_fermi_level_with_spin_orbit_per_eV_per_atom": 0.41, "dimensions_of_bonding": 3, "is_polar": true, "nearest_neighbours_Å": {"In–In": 2.93, "In–Bi": 3.07, "Ba–Bi": 3.7}, "neighbours": {"Ba": "4 Bi at 3.70 Å and 12 In (4 at 3.87, 4 at 4.16 and 4 at 4.20 Å)", "In1": "4 In at 2.93 Å, 1 Bi at 3.07 Å and 4 Ba at 3.87 Å", "In2": "6 In (2 at 2.93 and 4 at 3.45 Å), 2 Bi at 3.22 Å and 4 Ba (2 at 4.16 and 2 at 4.20 Å) [distorted cuboctahedron]", "Bi": "5 In (1 at 3.07 and 4 at 3.22 Å) and 4 Ba at 3.70 Å"}, "lowest_mixture_of_other_formulas": [{"formula": "BaIn4", "space_group": "I4/mmm", "share_of_atoms": 0.5, "formation_energy_eV_per_atom": -0.516, "structure_is_from": "the Materials Project"}, {"formula": "BaIn2Bi2", "space_group": "P2_1/m", "share_of_atoms": 0.5, "formation_energy_eV_per_atom": -0.538, "structure_is_by_analogy": true}], "energy_above_that_mixture_meV_per_atom": 98}, "structure": {"cell": {"a": 4.884, "c": 13.572}, "sites": [["Ba", "2a", 0, 0, 0], ["In", "2a", 0, 0, 0.3706], ["In", "4b", 0, 0.5, 0.2519], ["Bi", "2a", 0, 0, 0.5971]], "relaxed_in": "r²SCAN+rVV10", "before_relaxation": {"source": "a calculated one from the Alexandria database", "space_group": "I4mm", "cell": {"a": 4.995, "c": 13.671}, "sites": [["Ba", "2a", 0, 0, 0], ["In", "2a", 0, 0, 0.373], ["In", "4b", 0, 0.5, 0.2513], ["Bi", "2a", 0, 0, 0.5992]]}}, "notes_on_the_results": {"notes": ["In a separate calculation of its elastic constants at 0 K, a strain lowered the structure's energy, so it came out mechanically unstable. These values are for it undistorted.", "No moments survive from a start with parallel spins."], "on_the_method": {"known_error": "On compounds with a large volume per atom in our tests, it missed measured formation enthalpies by 0.06 eV per atom and volumes by 1.7% on average. Its competing phases and elements may have used any of our builds. Put on one zero, their energies agreed within 0.13 meV per atom in nine of ten, but about one magnetic run in fifty ended in another state."}}, "run_times": {"relaxation_and_ground_state": ["The learned potential PET-MAD, first guess at the structure, which DFT may not use (5 atoms): 13 s on 4 vCPUs (AMD EPYC).", "r²SCAN+rVV10 single point, 4 runs (5 atoms): from 7 s (200 k-points, light settings) to 16 s (576 k-points) on 4 vCPUs (AMD EPYC), summing to 48 s.", "r²SCAN+rVV10 relaxation (5 atoms, 243 k-points, 4 steps): 18 s on 4 vCPUs (AMD EPYC).", "r²SCAN+rVV10 single point with band energies (5 atoms, 256 k-points, bands at 153 k-points): 28 s on 4 vCPUs (AMD EPYC).", "r²SCAN+rVV10 single point with density of states (5 atoms, 147 k-points, 1,176-point k-mesh for the density of states): 23 s on 4 vCPUs (AMD EPYC).", "r²SCAN+rVV10+SOC single point with density of states (5 atoms, 147 k-points, 1,176-point k-mesh for the density of states): 18 s on 16 vCPUs (AMD EPYC).", "Together these used 13 vCPU-minutes."]}}